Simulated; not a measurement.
{"formula": "Nd2O3", "space_group": "Ia-3", "property": "refractive index and optical absorption", "method": {"name": "r²SCAN by independent particles, moved to HSE06's gap, without excitons, local fields, phonons or spin–orbit coupling", "program": "our DFT code"}, "notes": ["The 4f electrons of Nd are held in the core, so every transition from or to them is missing, and the real crystal can absorb light below these onsets.", "The remaining notes are on the crystal's structure and ground state.", "Nd is calculated as trivalent, with its 4f electrons held in the core, so their moment and levels are left out. Its PAW file is pslibrary's, regenerated with an added f projector that was set by agreement with VASP.", "The gap in r²SCAN is usually too narrow, but the 4f levels that are left out, above all Pr's and Tb's, can really lie inside a wide gap, and make the real one narrower still."], "structure": {"cell": {"a": 11.14}, "sites": [["Nd", "8a", 0, 0, 0], ["Nd", "24d", 0.2807, 0, 0.25], ["O", "48e", 0.1004, 0.1406, 0.6286]], "relaxed_in": "r²SCAN", "starting_structure": "a calculated one from the Materials Project"}, "values": {"refractive_index_at_long_wavelengths": 1.95, "electronic_permittivity": 3.79, "refractive_index_at_589_nm": 1.98, "abbe_number": 37, "onset_of_direct_absorption_at_1_per_μm_eV": 5.19, "onset_above_band_gap_eV": 0.07, "onset_of_direct_absorption_at_10_per_μm_eV": 5.82, "direct_absorption_at_589_nm_per_μm": 0, "efficiency_of_an_ideal_solar_cell_0.5_μm_thick_by_direct_absorption_percent": 0.0}, "measured": ["The measured optical gap is 4.8 ± 0.1 eV, at an unstated temperature, by spectroscopic ellipsometry, on an epitaxial film, taken here to be of the form with space group Ia-3 (Afanas’ev et al., Applied Physics Letters, 2008). The calculation holds the 4f electrons of Nd in the core, and so leaves out their levels, which may set a measured gap.", "A measured optical gap includes the effect of vibrations, which usually narrow it, by as much as 1 eV in the widest gaps. The exciton's binding lowers it too, and only some calculations include that. It can lie above a calculated one where the gap is indirect or forbidden, or where it is read from a Tauc plot, which depends on the kind of transition that is assumed.", "Measured: refractive index 1.92 (cubic, at 589 nm).", "Measured: refractive index 1.93 (6-coordinated Nd, at 589 nm, mean over crystal directions if anisotropic)."], "ground_state": {"method": "r²SCAN", "program": "our DFT code", "energy_above_hull_meV_per_atom": 0, "magnetic_order_without_4f_moments": "none"}, "notes_on_the_results": {"notes": ["Every transition is moved up by 0.97 eV, which makes the least direct gap 5.17 eV, as in HSE06. The band gap in HSE06 is 5.12 eV, and without phonons nothing is absorbed between the two.", "The transition across r²SCAN's least direct gap, at Γ, is allowed: its Kane energy 2|p|²/m is 2.40 eV, as a mean over polarisations. That is summed over the 4 transitions within about 0.03 eV of the lowest.", "Up to 12 eV, the mean ε₂, smoothed by 0.1 eV, has peaks of 4.7 at 7.6 eV and 6.3 at 10.0 eV.", "The onsets share the error of HSE06's gap. In our tests on crystals other than halides to which it gave 4 to 6 eV, HSE06 missed 14 measured band gaps by 0.4 eV on average, nearly always too narrow, and 28 edges of absorption by as much, either way."], "on_the_method": {"known_error": "We have no test with 4f electrons held in the core, and in our tests on 54 other crystals with direct gaps over 1.2 eV, it missed the refractive index measured below the gap by 3% on average."}}, "run_times": {"this_property": ["Our DFT code, HSE06 single point with band energies (40 atoms, 2×2×2 k-mesh, bands at 4 k-points): 7.3 min on 16 vCPUs (AMD EPYC).", "Our DFT code, r²SCAN single point with independent-particle optics (40 atoms, 3×3×3 k-mesh, 218 empty bands, k·p interpolation between the k-points): 3.2 min on 16 vCPUs (AMD EPYC).", "Our DFT code, r²SCAN single point with independent-particle optics (40 atoms, 3×3×3 k-mesh, 1 k-point for the optics, 155 empty bands): 46 s on 4 vCPUs (AMD EPYC).", "Together these used 2.8 vCPU-hours."]}}